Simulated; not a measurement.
{"formula": "Ti3AlN", "space_group": "Pm-3m", "property": "Bader charges", "method": {"name": "r²SCAN, with Bader's analysis of the density", "program": "our DFT code", "known_error": "In our tests on over 100 crystals, our DFT code's and VASP's mean charges of an element differed by 0.01 e in the median, and by about 0.3 e at most, in perchlorates, where our DFT code's match a calculation with all the electrons."}, "notes": ["A Bader charge is not an oxidation state: in a salt it's usually smaller, and in an alloy it also counts how the atoms share the space.", "Our own script averages the atoms' charges, and gives any maximum of the density on a bond between two like atoms of a non-metal or metalloid to those atoms.", "Electrons between the atoms, as in an electride, count as an atom's unless the density has a maximum there.", "The remaining notes are on the crystal's structure and ground state.", "A real form can lie above another if it is made at high pressure or temperature. DFT can also misrank two forms, as r²SCAN puts rutile above anatase, and hcp Co above bcc."], "structure": {"cell": {"a": 4.111}, "sites": [["Ti", "3c", 0, 0.5, 0.5], ["Al", "1a", 0, 0, 0], ["N", "1b", 0.5, 0.5, 0.5]], "relaxed_in": "r²SCAN", "starting_structure": "a calculated one from the Materials Project"}, "values": {"mean_charges_e": {"Ti": 1.14, "Al": -1.36, "N": -2.08}, "mean_basin_volumes_Å3": {"Ti": 11.5, "Al": 23.4, "N": 11.6}}, "ground_state": {"method": "r²SCAN", "program": "our DFT code", "energy_above_hull_meV_per_atom": 55, "magnetic_order": "none"}, "notes_on_the_results": {"notes": ["The remaining notes are on the crystal's structure and ground state.", "The crystal lies 55 meV per atom above another structure of this formula, one built by analogy with a form of Hf₃AlN, in space group Cmcm."]}, "run_times": {"this_property": ["Our DFT code, r²SCAN single point with Bader charges (5 atoms, 1,372 k-points): 13 s on 4 vCPUs (Intel Xeon)."]}}